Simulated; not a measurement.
{"formula": "K3Hg4", "space_group": "Immm", "property": "electric field gradients and quadrupole couplings", "method": {"name": "r²SCAN", "program": "dft", "known_error": "These runs use's own PAW data, which differ from the ground state's."}, "notes": ["The gradients are for atoms at rest. Vzz is the tensor's principal value of largest size. A coupling is the size of eQVzz/h, for the isotope's tabulated quadrupole moment Q (Stone, IAEA, INDC(NDS)-0833, 2021). A site's number counts its element's sites in the structure's order.", "Spin–orbit coupling is left out, which can move the gradients at and beside Hg. In our tests it moved some heavy elements' by next to nothing, and Bi's in Bi₂Se₃ by over half."], "caution": "Some of these results are doubtful; see the notes after them.", "values": {"sites": {"K1": {"Vzz_1e21_V_per_m2": -0.54, "asymmetry": 0.94, "isotope": "39K", "quadrupole_coupling_size_MHz": 0.787, "highest_NQR_line_MHz": 0.448}, "K2": {"Vzz_1e21_V_per_m2": -0.63, "asymmetry": 0.76, "isotope": "39K", "quadrupole_coupling_size_MHz": 0.912, "highest_NQR_line_MHz": 0.498}, "Hg1": {"Vzz_1e21_V_per_m2": 17.0, "asymmetry": 0.59, "Vzz_axis": "along a", "isotope": "201Hg", "quadrupole_coupling_size_MHz": 159, "highest_NQR_line_MHz": 84.3}, "Hg2": {"Vzz_1e21_V_per_m2": 14.2, "asymmetry": 0.99, "isotope": "201Hg", "quadrupole_coupling_size_MHz": 133, "highest_NQR_line_MHz": 76.5}}}, "structure": {"cell": {"a": 4.739, "b": 4.962, "c": 21.757}, "sites": [["K", "2a", 0, 0, 0], ["K", "4j", 0.5, 0, 0.3121], ["Hg", "4i", 0, 0, 0.4323], ["Hg", "4j", 0.5, 0, 0.1442]], "relaxed_in": "r²SCAN", "starting_structure": "a calculated one from the Alexandria database"}, "ground_state": {"method": "r²SCAN", "program": "dft", "energy_above_hull_meV_per_atom": 14, "magnetic_order": "none"}, "notes_on_the_results": {"notes": ["At K1 and K2, a coarser mesh of k-points may change the gradient by up to a quarter, or by 0.04 × 10²¹ V/m² where it is small.", "We haven't compared a gradient at Hg1 and Hg2 with measurement, so the known error doesn't cover it.", "Where the asymmetry is near 1, Vzz's sign and axis say little."]}, "run_times": {"this_property": ["r²SCAN single point with electric field gradients (7 atoms, 1,600 k-points): 82 s on 4 vCPUs (Intel Xeon).", "r²SCAN single point with electric field gradients on a coarser k-mesh as a check (7 atoms, 720 k-points): 35 s on 4 vCPUs (Intel Xeon).", "Together these used 7.8 vCPU-minutes."]}}